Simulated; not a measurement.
{"reaction": "FeCl → Fe + Cl", "what": "Loss of Cl from iron monochloride as a radical, in the gas", "about": "Each species is calculated as one uncharged molecule in vacuum, in its lowest form found, whatever its form in a real solid, liquid or vapour. Molecules are chosen to fill series, and some have never been made.", "series": ["Loss of Cl from MCl as a radical, in the gas", "Loss of X from FeX as a radical, in the gas", "Loss of Cl from FeClₙ as a radical, in the gas"], "method": {"program": "The DFT code, in Gaussian basis sets, with all electrons and scalar relativity (X2C).", "structures": "Shapes, conformers and spins were searched with the learned potential OrbMol-v2. The lowest few of each spin were then relaxed in PBE0-D3(BJ), which also gave the harmonic vibrations. That used x2c-TZVPPall on C and H, and the energies' basis on other atoms.", "energies": "Single points on those structures, each with a search for lower electronic states, in x2c-TZVPPall (quadruple zeta from K on) with added diffuse functions, and with no counterpoise correction. Open shells are unrestricted, and so is a singlet where that lowers it. Each species has the spin that is lowest in ωB97M-V, which is the main method. ωB97M(2) is a double hybrid. Its second-order term can fail badly for a partly filled d shell, above all in the first row.", "CCSD(T)": "On restricted Hartree–Fock orbitals, in x2c-TZVPPall, plus MP2's change on going to x2c-QZVPPall with added diffuse functions. Hf to Hg instead have cc-pwCVTZ-PP and cc-pwCVQZ-PP, with core potentials. The valence is correlated, with any shells just under it, and the rest is frozen. It isn't extrapolated to a complete basis.", "thermal_terms": "An ideal gas at 1 bar, of rigid rotors with PBE0-D3(BJ)'s unscaled harmonic vibrations. The entropy of modes under about 100 cm⁻¹ is damped by Grimme's formula. Only one conformer counts, so entropies and free energies of floppy molecules are rough. All the methods share these terms, and the spin–orbit shift.", "charges_and_bond_orders": "Intrinsic charges and spin populations come from the DFT code's own form of intrinsic atomic orbitals, and bond orders are Wiberg–Mayer indices in similar orbitals.", "spin_orbit_coupling": "Only degenerate radicals' first-order lowering is counted, from their PBE0 orbitals, or for a free atom from the DFT code's built-in PBE atom."}, "check_against_measurements": "On 30 measured transition metals' bond enthalpies (nearly all to F, Cl or methyl, and none of them to Zr or Hf), ωB97M-V is off by a mean of 18 kJ/mol (4.8%), and passes the marks that were set beforehand. Its changes between like molecules are 23% off, and 47 of the 49 clear ones have the right sign. The other methods' mean errors are PBE0-D3(BJ) 3.7%, r²SCAN-D4 6.2%, ωB97M(2) 5.3%, CCSD(T) 3.8% on 25. CCSD(T)'s leaves out 1 case with a free Cu atom or opposed spins, withheld by a rule made after this check showed that such values can be far off.", "check_of_the_search": "Of 139 random reactions that were searched again, with 2.5 times the effort and other random starts, 0 of 263 species and 2 of 32 saddles came out over 4 kJ/mol lower. The largest fall in a barrier was 41 kJ/mol (13%). The reaction enthalpies moved by a mean of 0.1 kJ/mol (0.04%). That leaves out 1 whose repeat hadn't ended.", "doubts": ["Some of these results are doubtful; see the notes after them."], "products_less_reactants": {"enthalpy_at_298_K_kJ_per_mol": {"ωB97M-V": 341.1, "PBE0-D3(BJ)": 343.6, "r²SCAN-D4": 370.2, "ωB97M(2)": 342.6, "CCSD(T)": 290.2}, "agreement": "The 5 values agree on its sign. They span 80 kJ/mol, or 23% of ωB97M-V's.", "its_parts_kJ_per_mol": {"ωB97M-V electronic energy": 345.3, "spin–orbit shift": -4.1, "PBE0-D3(BJ) zero-point energy": -2.5, "heating to 298 K": 2.5}, "PBE0-D3(BJ)_entropy_at_298_K_J_per_mol_K": 97, "ωB97M-V_Gibbs_energy_at_1_bar_kJ_per_mol": {"298 K": 312, "500 K": 292, "700 K": 272}, "D3(BJ)_dispersion's_part_of_PBE0's_value_kJ_per_mol": 2.7}, "the_broken_bond_in_PBE0-D3(BJ)": {"ligand": "Cl", "distances_Å": {"Fe–Cl": 2.105}, "bond_order": 0.77, "relaxed_force_constant_N_per_m": 222, "ligand's_intrinsic_charge_e": -0.57, "ligand's_Bader_charge_e": -0.61, "electronic_energy_to_part_the_unrelaxed_fragments_kJ_per_mol": 346, "their_relaxation_afterwards_kJ_per_mol": {"the rest": 0, "the ligand": 0}}, "ceilings_on_the_rate": {"method": "A rough ceiling, as no path was searched: the equilibrium constant, times the rate at which the two products would rejoin if every collision of hard spheres 5 Å across did so, and at most kT/h. A barrier to rejoining, a change of spin or the need to line up makes the real rate lower, perhaps by powers of ten. It's the forward rate alone, in the high-pressure limit, so a small molecule at a reactor's pressure can be far slower, and a surface far faster. The rates aren't checked against measurements, and an error of 10 kJ/mol changes one 8-fold at 300 °C. The methods share their entropies, whose error can be tenfold too, and isn't in the spread.", "200 °C": {"log10_of_the_rate_per_s": {"ωB97M-V": -22.7, "PBE0-D3(BJ)": -22.9, "r²SCAN-D4": -25.9, "ωB97M(2)": -22.8, "CCSD(T)": -17.0}, "spread_across_methods_in_powers_of_ten": 8.8, "in_ωB97M-V": {"set_by": "the products' parting", "ΔH_kJ_per_mol": 342, "log10_of_the_prefactor_of_exp(−ΔH/RT)_per_s": 15.1}}, "300 °C": {"log10_of_the_rate_per_s": {"ωB97M-V": -16.1, "PBE0-D3(BJ)": -16.3, "r²SCAN-D4": -18.7, "ωB97M(2)": -16.2, "CCSD(T)": -11.5}, "spread_across_methods_in_powers_of_ten": 7.3, "in_ωB97M-V": {"set_by": "the products' parting", "ΔH_kJ_per_mol": 343, "log10_of_the_prefactor_of_exp(−ΔH/RT)_per_s": 15.2}}, "400 °C": {"log10_of_the_rate_per_s": {"ωB97M-V": -11.5, "PBE0-D3(BJ)": -11.7, "r²SCAN-D4": -13.7, "ωB97M(2)": -11.6, "CCSD(T)": -7.5}, "spread_across_methods_in_powers_of_ten": 6.2, "in_ωB97M-V": {"set_by": "the products' parting", "ΔH_kJ_per_mol": 344, "log10_of_the_prefactor_of_exp(−ΔH/RT)_per_s": 15.2}}}, "species": [{"species": "FeCl", "name": "iron monochloride", "formula": "ClFe", "spin": "quartet", "⟨S²⟩_in_ωB97M-V": 4.057, "spins_tried": ["doublet", "quartet", "sextet"], "electronic_energies_of_other_low_spins_over_this_one_kJ_per_mol": {"sextet": {"ωB97M-V": 13.2, "PBE0-D3(BJ)": -18.0, "r²SCAN-D4": -10.2, "ωB97M(2)": -3.2}}, "starts_relaxed": {"by the learned potential": 26, "by DFT, until clearly higher": 3}, "in_PBE0-D3(BJ)": {"bonds_to_the_centre": [{"ligand": "Cl", "count": 1, "distances_Å": {"Fe–Cl": 2.105}, "bond_order": 0.77, "relaxed_force_constant_N_per_m": 222, "ligand's_intrinsic_charge_e": -0.57}], "centre's_charge_e": {"intrinsic": 0.57, "Bader": 0.61}, "centre's_intrinsic_spin_population": 2.91, "dipole_moment_D": 4.27, "highest_filled_level_eV": -5.61, "orbital_gap_eV": 2.37, "zero_point_energy_kJ_per_mol": 2.5, "entropy_at_298_K_J_per_mol_K": 249, "strongest_harmonic_infrared_bands_[cm⁻¹,km/mol]": [[417, 24]], "atoms_Å": "Fe 0.000 0.000 0.000; Cl 0.530 0.622 1.940"}}, {"species": "Fe", "name": "iron atom", "formula": "Fe", "spin": "quintet", "⟨S²⟩_in_ωB97M-V": 6.007, "spins_tried": ["singlet", "triplet", "quintet"], "in_PBE0-D3(BJ)": {"centre's_intrinsic_spin_population": 4.0, "dipole_moment_D": 0.0, "highest_filled_level_eV": -5.48, "orbital_gap_eV": 3.01, "zero_point_energy_kJ_per_mol": 0.0, "entropy_at_298_K_J_per_mol_K": 180, "atoms_Å": "Fe 0.000 0.000 0.000"}}, {"species": "Cl", "name": "chlorine atom", "formula": "Cl", "smiles": "[Cl]", "spin": "doublet", "⟨S²⟩_in_ωB97M-V": 0.752}], "notes_on_the_results": {"doubts": ["ωB97M-V's reaction energy is 51 kJ/mol above CCSD(T)'s 294 (both electronic), so the main value is unsure.", "In ωB97M-V, FeCl is a mixture of spins (⟨S²⟩ is 4.06, against 3.75 for a pure quartet), and its energy isn't corrected for that.", "The methods disagree on the spin of FeCl: the sextet is lower in PBE0-D3(BJ) and r²SCAN-D4 and ωB97M(2). Every value is for the quartet.", "CCSD(T) is unsure for FeCl, whose T1 diagnostic is 0.131."]}, "run_times": ["search over shapes, conformers and spins, with the learned potential OrbMol-v2 (2 atoms): 13 s on 4 vCPUs (AMD EPYC).", "PBE0-D3(BJ) relaxations and vibrations, in the DFT code, 3 runs (1 to 2 atoms): 5 to 100 s each on 4 vCPUs (AMD EPYC, Intel Xeon).", "single points in four functionals, with PBE0's charges and bond orders, in the DFT code, 4 runs (1 to 2 atoms): 7 to 39 s each on 4 vCPUs (AMD EPYC, Intel Xeon).", "CCSD(T) in a triple-zeta basis, and MP2 in a quadruple-zeta one, in the DFT code, 3 runs (1 to 2 atoms): 4 to 41 s each on 4 vCPUs (AMD EPYC).", "PBE0-D3(BJ) single points of the two unrelaxed fragments, in the DFT code (1 atoms): 6 s on 4 vCPUs (AMD EPYC)."]}